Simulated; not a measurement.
{"material": "amorphous SiO₂/largely crystalline HfO₂ with an oxide layer of 50% Be and 50% Ce", "family": "dipole layers between amorphous silica and largely crystalline hafnia", "design": {"dopant": "Be", "codopant": "Ce", "share": 50}, "added_cations_1e14_per_cm2": {"Be": 3.63, "Ce": 3.63}, "method": "Learned potentials made this structure. NEP89 quenched the two films, and PET-MAD relaxed them, and then, with every mass set to 25 u, melted the middle of the stack at 5000 K, held it at 3200 K for 4.5 ps, cooled it to 1400 K in 9 ps and then to 100 K, and relaxed it. r²SCAN at 500 eV (PAW, Γ point, dipole correction) then relaxed it for up to 12 steps, towards 0.12 eV/Å. Atoms tagged 0 stayed where the potentials put them, and those tagged 2 moved as one body. The undoped stacks' and crystalline oxides' values were calculated beforehand in the DFT code, with the same PAW files. A threshold shift is the vacuum step of a blank, which is the same stack with a layer of HfO₂, less this stack's.", "check_against_measurements": "This method missed its check: for six elements, differences between mean shifts were 0.32 V off, where 0.25 was allowed and predicting no change gives 0.44. That supports a large change's direction, and not its size. The other quantities are unchecked. No measured shift was compared for Be. No measured shift was compared for Ce.", "limits": "There is no silicon channel, gate metal or fixed charge, and the layer was put at the interface by hand. The potentials have no explicit long-range electrostatics. PET-MAD's energies favour large dipoles more than r²SCAN's do, so it probably exaggerates differences between layers. The slab's free faces can set its gap. The melt's height is fixed by an assumed volume for each oxide, which the added thickness mostly repeats.", "note": "This is one small glass. Its step scatters from glass to glass by 0.6 to 1.2 V, depending on the layer, so only the mean of many is a prediction. A state's shares are as the DFT code divides it among the atoms, and another division would give other shares.", "zero_of_the_shifts": "The blank only adds HfO₂ to HfO₂, which should shift nothing, yet its vacuum step lies 0.26 ± 0.05 V from that of the stack with no layer, for an unknown cause. So the zero of these shifts is unsure by about that much, and those from the blank were mostly more negative than the measured ones.", "threshold_shift_of_all_cells_V": {"mean": -0.338, "standard_error": 0.061, "cells": 125, "mean_from_the_stack_with_no_layer": -0.088}, "r2SCAN": {"vacuum_step_hafnia_less_silica_eV": -0.654, "slab_gap_eV": 1.113, "highest_filled_state_shares": {"O": 0.91, "Si": 0.0, "Hf": 0.06, "Be": 0.0, "Ce": 0.03}, "lowest_empty_state_shares": {"O": 0.04, "Si": 0.0, "Hf": 0.0, "Be": 0.0, "Ce": 0.96}, "threshold_shift_V": -0.635, "largest_force_left_eV_per_angstrom": 0.094, "dopants": {"Be": {"effective_coordination_number": 3.38, "oxygen_bond_angstrom": 1.598, "share_of_its_oxygens_on_Si": 0.17, "share_of_its_oxygens_on_Hf": 0.75}, "Ce": {"effective_coordination_number": 4.95, "oxygen_bond_angstrom": 2.227, "share_of_its_oxygens_on_Si": 0.21, "share_of_its_oxygens_on_Hf": 0.74}}, "Si_O_Si_bridges": 45, "oxygens_on_one_Si": 6, "O_O_bonds": 0}, "structure_from_the_learned_potentials": {"cell_angstrom": [10.5, 10.5, 28.0], "elements": "O O O Si O Si Si Si Si O O O Si O O Si O O Si O Si O O Si O Si O Si O Si O O O O O Si O O Si O Si O O O O O O Si O O O O O O O Si O Si Si Si Si O Si O O O O O Si O O O O Hf O Hf Hf O O O O O O O O O Hf Hf O O O Hf O Hf O O O O Hf O Hf O O O Hf O Hf Hf O O O O Hf Hf Hf O Hf Hf O Hf O O O Hf Hf Hf O O O Hf O Hf O O O O O O O O Hf O O O O Be Ce O Be Ce Ce O Be O O Be O O O O Ce O O O", "tags": "10100111100101111100001100001000111111010101001000010001111010110101010022122122122221112121112222212211211121221221111211112212122111212111122211111111111111111111", "positions_angstrom": [[1.579, 7.669, 10.378], [8.64, 5.703, 7.328], [2.102, 9.762, 8.948], [5.654, 4.928, 6.518], [6.681, 10.021, 8.627], [5.868, 0.881, 8.876], [2.339, 4.419, 11.704], [1.647, 7.192, 11.968], [1.51, 4.742, 9.02], [6.353, 4.644, 7.964], [8.553, 8.902, 7.209], [2.686, 4.809, 10.142], [1.719, 0.686, 8.309], [9.303, 2.171, 9.943], [3.244, 2.08, 16.589], [9.217, 0.807, 10.761], [4.531, 0.496, 9.745], [1.573, 2.955, 11.859], [2.967, 1.622, 5.739], [2.766, 3.223, 5.428], [8.082, 9.222, 8.707], [2.188, 3.916, 7.797], [7.772, 7.93, 9.646], [1.529, 1.486, 11.206], [8.873, 7.211, 5.18], [7.969, 4.474, 8.174], [9.904, 9.843, 5.168], [2.728, 4.519, 6.382], [9.334, 3.725, 12.112], [0.227, 0.651, 5.709], [0.451, 7.987, 6.55], [4.494, 1.259, 5.246], [6.584, 3.516, 11.974], [9.078, 10.122, 9.678], [8.266, 4.522, 9.737], [2.584, 8.252, 9.22], [1.535, 1.632, 9.596], [0.108, 0.758, 11.673], [8.563, 2.838, 5.786], [2.792, 0.615, 11.724], [8.208, 5.837, 5.757], [6.623, 1.912, 9.859], [2.876, 1.287, 7.334], [5.426, 1.211, 12.14], [8.455, 3.114, 7.4], [5.592, 3.574, 5.652], [1.32, 5.602, 12.181], [9.53, 8.482, 5.996], [0.432, 0.506, 7.325], [6.58, 5.996, 5.709], [1.726, 0.815, 5.047], [8.027, 1.137, 11.899], [4.114, 5.325, 6.643], [0.811, 6.047, 8.336], [7.326, 1.817, 5.371], [7.458, 7.671, 11.239], [4.74, 9.359, 11.969], [4.326, 0.3, 11.351], [4.492, 7.845, 11.384], [1.43, 6.865, 7.084], [6.667, 2.041, 11.467], [1.761, 5.754, 5.933], [9.431, 3.69, 10.508], [0.292, 4.135, 9.822], [8.563, 4.352, 5.101], [0.731, 8.05, 12.923], [5.712, 1.647, 7.485], [4.066, 8.098, 9.844], [5.797, 2.002, 5.914], [8.382, 6.506, 11.804], [2.737, 7.598, 7.714], [9.898, 2.016, 5.405], [8.34, 3.075, 21.139], [9.814, 10.074, 22.524], [4.706, 10.414, 14.765], [9.816, 3.074, 22.524], [1.977, 8.324, 21.421], [7.5, 8.285, 19.244], [0.61, 4.822, 22.892], [3.09, 6.574, 21.136], [6.718, 4.283, 16.603], [5.811, 6.576, 20.942], [8.669, 1.326, 22.952], [3.418, 4.824, 22.95], [8.338, 6.578, 21.14], [2.24, 1.246, 19.385], [3.08, 2.928, 18.629], [0.93, 8.717, 17.036], [0.609, 8.325, 22.895], [8.569, 5.998, 14.78], [5.81, 10.075, 20.943], [3.708, 10.27, 18.999], [4.386, 4.374, 17.942], [8.874, 6.601, 18.944], [0.563, 3.074, 20.936], [5.858, 1.324, 22.899], [3.092, 3.075, 21.136], [8.669, 8.327, 22.953], [4.564, 3.073, 22.526], [1.239, 3.126, 17.634], [7.227, 1.326, 21.428], [3.416, 1.325, 22.949], [10.468, 3.83, 15.349], [2.294, 4.814, 19.357], [7.229, 4.825, 21.426], [1.569, 1.709, 14.606], [3.188, 6.527, 18.636], [8.983, 10.177, 18.781], [0.561, 10.073, 20.937], [8.05, 6.747, 17.099], [0.561, 6.575, 20.937], [8.67, 4.827, 22.952], [6.538, 8.389, 17.386], [7.225, 8.326, 21.429], [1.979, 4.823, 21.421], [9.922, 1.289, 19.345], [10.18, 3.11, 18.857], [2.902, 0.331, 15.503], [4.677, 1.692, 18.832], [4.561, 10.074, 22.527], [9.896, 5.135, 18.055], [8.669, 2.91, 17.56], [3.342, 4.675, 15.223], [1.887, 3.343, 15.711], [1.978, 1.325, 21.42], [9.814, 6.575, 22.524], [5.177, 9.619, 17.922], [5.858, 4.824, 22.896], [8.108, 3.353, 14.562], [4.562, 6.573, 22.526], [5.813, 3.074, 20.942], [5.084, 5.282, 16.255], [7.504, 4.906, 19.357], [6.982, 8.239, 15.28], [3.416, 8.324, 22.948], [4.901, 6.924, 17.38], [0.609, 1.325, 22.892], [10.239, 10.398, 17.101], [7.346, 1.17, 19.312], [2.816, 8.359, 19.379], [8.744, 4.612, 16.315], [3.089, 10.075, 21.137], [8.338, 10.076, 21.14], [5.857, 8.324, 22.901], [2.56, 9.981, 17.317], [4.13, 4.878, 13.829], [6.543, 2.948, 18.546], [5.9, 7.065, 11.434], [8.449, 7.4, 15.516], [6.64, 9.918, 13.954], [7.499, 5.077, 13.121], [7.878, 9.88, 17.079], [0.453, 8.562, 14.315], [3.292, 7.242, 12.271], [1.912, 6.914, 17.269], [9.122, 10.006, 16.025], [10.066, 8.277, 18.617], [9.794, 8.377, 15.477], [3.655, 4.302, 12.559], [1.586, 9.299, 15.105], [9.668, 2.177, 13.949], [8.689, 0.353, 14.694], [5.504, 5.446, 14.25], [7.501, 8.981, 12.193]]}, "structure_after_r2SCAN": {"cell_angstrom": [10.5, 10.5, 28.0], "elements": "O O O Si O Si Si Si Si O O O Si O O Si O O Si O Si O O Si O Si O Si O Si O O O O O Si O O Si O Si O O O O O O Si O O O O O O O Si O Si Si Si Si O Si O O O O O Si O O O O Hf O Hf Hf O O O O O O O O O Hf Hf O O O Hf O Hf O O O O Hf O Hf O O O Hf O Hf Hf O O O O Hf Hf Hf O Hf Hf O Hf O O O Hf Hf Hf O O O Hf O Hf O O O O O O O O Hf O O O O Be Ce O Be Ce Ce O Be O O Be O O O O Ce O O O", "tags": "10100111100101111100001100001000111111010101001000010001111010110101010022122122122221112121112222212211211121221221111211112212122111212111122211111111111111111111", "positions_angstrom": [[1.68, 7.636, 10.353], [8.64, 5.703, 7.328], [2.109, 9.764, 8.948], [5.654, 4.928, 6.518], [6.681, 10.021, 8.627], [5.896, 0.902, 8.876], [2.471, 4.425, 11.699], [1.812, 7.187, 11.936], [1.552, 4.76, 9.018], [6.353, 4.644, 7.964], [8.553, 8.902, 7.209], [2.75, 4.805, 10.123], [1.719, 0.686, 8.309], [9.34, 2.133, 9.902], [3.76, 2.181, 16.424], [9.267, 0.789, 10.753], [4.552, 0.534, 9.729], [1.702, 2.949, 11.857], [2.967, 1.622, 5.739], [2.766, 3.223, 5.428], [8.082, 9.222, 8.707], [2.188, 3.916, 7.797], [7.815, 7.886, 9.567], [1.614, 1.483, 11.186], [8.873, 7.211, 5.18], [7.969, 4.474, 8.174], [9.904, 9.843, 5.168], [2.728, 4.519, 6.382], [9.505, 3.667, 12.056], [0.227, 0.651, 5.709], [0.451, 7.987, 6.55], [4.494, 1.259, 5.246], [6.76, 3.511, 12.028], [9.102, 10.097, 9.683], [8.31, 4.489, 9.728], [2.645, 8.269, 9.201], [1.576, 1.647, 9.587], [0.18, 0.778, 11.65], [8.563, 2.838, 5.786], [2.853, 0.58, 11.711], [8.208, 5.837, 5.757], [6.67, 1.937, 9.846], [2.876, 1.287, 7.334], [5.455, 1.282, 12.107], [8.455, 3.114, 7.4], [5.592, 3.574, 5.652], [1.455, 5.607, 12.186], [9.53, 8.482, 5.996], [0.432, 0.506, 7.325], [6.58, 5.996, 5.709], [1.726, 0.815, 5.047], [8.062, 1.093, 11.873], [4.114, 5.325, 6.643], [0.811, 6.047, 8.336], [7.326, 1.817, 5.371], [7.57, 7.618, 11.158], [4.873, 9.381, 11.901], [4.402, 0.317, 11.334], [4.625, 7.877, 11.305], [1.43, 6.865, 7.084], [6.732, 2.06, 11.457], [1.761, 5.754, 5.933], [9.495, 3.65, 10.451], [0.356, 4.101, 9.799], [8.563, 4.352, 5.101], [0.963, 8.11, 12.884], [5.712, 1.647, 7.485], [4.149, 8.142, 9.779], [5.797, 2.002, 5.914], [8.538, 6.476, 11.691], [2.737, 7.598, 7.714], [9.898, 2.016, 5.405], [9.007, 3.19, 20.987], [10.481, 10.19, 22.371], [5.172, 10.468, 14.668], [10.482, 3.19, 22.372], [2.643, 8.439, 21.268], [8.109, 8.388, 19.116], [1.277, 4.938, 22.739], [3.756, 6.689, 20.984], [7.241, 4.455, 16.451], [6.478, 6.691, 20.79], [9.336, 1.441, 22.8], [4.084, 4.94, 22.798], [9.005, 6.693, 20.988], [2.861, 1.353, 19.228], [3.641, 3.044, 18.464], [1.507, 8.816, 16.939], [1.276, 8.44, 22.742], [9.048, 6.074, 14.651], [6.476, 10.19, 20.79], [4.295, 10.377, 18.852], [4.956, 4.492, 17.806], [9.512, 6.727, 18.826], [1.23, 3.189, 20.784], [6.525, 1.439, 22.747], [3.759, 3.19, 20.983], [9.336, 8.442, 22.8], [5.23, 3.188, 22.374], [1.768, 3.243, 17.527], [7.894, 1.441, 21.275], [4.083, 1.44, 22.797], [10.951, 3.939, 15.202], [2.887, 4.922, 19.207], [7.895, 4.941, 21.274], [1.98, 1.768, 14.528], [3.774, 6.631, 18.492], [9.567, 10.315, 18.631], [1.227, 10.188, 20.785], [8.642, 6.85, 16.984], [1.228, 6.69, 20.785], [9.337, 4.942, 22.799], [7.114, 8.471, 17.298], [7.892, 8.441, 21.277], [2.646, 4.938, 21.268], [10.552, 1.407, 19.179], [10.714, 3.251, 18.78], [3.371, 0.422, 15.375], [5.273, 1.818, 18.644], [5.227, 10.189, 22.375], [10.505, 5.271, 17.898], [9.225, 3.05, 17.432], [3.78, 4.776, 15.173], [2.348, 3.424, 15.6], [2.644, 1.44, 21.268], [10.481, 6.69, 22.371], [5.756, 9.718, 17.776], [6.525, 4.939, 22.744], [8.566, 3.36, 14.549], [5.228, 6.688, 22.374], [6.48, 3.189, 20.79], [5.575, 5.395, 16.111], [8.185, 4.998, 19.206], [7.483, 8.296, 15.177], [4.083, 8.44, 22.796], [5.474, 7.03, 17.247], [1.276, 1.441, 22.739], [10.797, 10.503, 16.937], [7.981, 1.293, 19.156], [3.4, 8.472, 19.216], [9.283, 4.764, 16.233], [3.755, 10.19, 20.984], [9.005, 10.191, 20.987], [6.524, 8.44, 22.749], [3.119, 10.088, 17.178], [4.454, 4.943, 13.736], [7.111, 3.058, 18.384], [6.014, 7.074, 11.346], [8.966, 7.468, 15.405], [7.091, 9.964, 13.887], [7.869, 5.042, 13.107], [8.426, 9.968, 16.95], [0.887, 8.648, 14.272], [3.456, 7.224, 12.197], [2.497, 7.022, 17.13], [9.658, 10.029, 15.902], [10.675, 8.411, 18.509], [10.282, 8.458, 15.418], [3.789, 4.316, 12.557], [2.089, 9.365, 14.973], [10.124, 2.226, 13.926], [9.175, 0.364, 14.553], [5.858, 5.523, 14.074], [7.682, 8.933, 12.105]]}, "run_times": ["melt and quench of 2 cells with the learned potential PET-MAD, 64 runs (164 atoms): 2,115 to 5,025 s each on 4 vCPUs (AMD EPYC, Intel Xeon).", "r²SCAN relaxation, 128 runs (164 atoms): 393 to 2,494 s each on 16 vCPUs (AMD EPYC, Intel Xeon).", "HSE06 single point, 4 runs (164 atoms): 397 to 763 s each on 16 vCPUs (AMD EPYC)."]}